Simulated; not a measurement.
{"material": "amorphous Fe₇₅P₁₈W₇", "nominal_atomic_percent": {"Fe": 75.0, "P": 18.0, "W": 7.0}, "how_its_cells_were_made": "The learned potential PET-OMat-S 1.0 cooled 4 melts of about 100 atoms (starting temperature 1600 to 1800 K) at 18 to 20 K/ps, with its pressure corrected to DFT's, to 45% of their starting temperature, and then to 300 K in a few ps. VASP, in r²SCAN at one k-point, with collinear spin from a ferromagnetic start, then relaxed each glass's atoms and volume at 0 K. So fast a quench leaves more disorder than a real glass has, and the composition may really crystallise or unmix.", "cell": "Number 2 of 4. One cell's values scatter about the glass's.", "atoms_in_the_cell": {"Fe": 75, "P": 18, "W": 7}, "structure": {"method": "A learned potential's quench, relaxed in r²SCAN by VASP.", "cubic_cell_side_angstrom": 10.659, "positions_angstrom": {"Fe": [[3.22, 7.94, 5.79], [6.94, 0.14, 1.34], [5.23, 6.32, 5.43], [8.2, 10.17, 9.95], [9.49, 8.98, 5.85], [0.47, 0.84, 2.29], [6.74, 2.83, 1.22], [4.23, 3.18, 2.46], [9.51, 4.21, 4.36], [5.58, 6.77, 9.63], [2.67, 5.3, 4.82], [0.41, 1.19, 6.78], [1.65, 1.1, 4.6], [7.58, 2.48, 5.33], [3.32, 5.66, 10.51], [0.61, 5.76, 3.42], [8.56, 6.18, 3.14], [7.77, 9.24, 7.52], [2.41, 3.83, 9.03], [6.04, 5.31, 7.47], [9.48, 4.0, 1.99], [10.16, 8.25, 3.26], [0.1, 3.86, 8.5], [5.92, 9.67, 3.17], [4.55, 3.07, 0.03], [2.08, 8.18, 7.81], [5.36, 3.88, 5.1], [4.06, 9.41, 1.78], [7.91, 7.82, 9.58], [4.57, 0.03, 10.07], [6.52, 3.38, 9.29], [0.66, 5.02, 0.53], [9.7, 5.9, 9.28], [2.81, 5.4, 2.27], [6.07, 7.09, 2.63], [1.21, 3.45, 5.69], [2.38, 10.51, 8.77], [8.12, 6.73, 7.25], [5.73, 7.86, 7.27], [9.97, 8.19, 0.07], [3.68, 3.92, 6.82], [0.42, 2.67, 0.22], [2.66, 1.47, 0.22], [2.77, 1.45, 6.79], [3.75, 6.41, 7.89], [10.11, 5.19, 6.58], [8.82, 0.61, 6.33], [9.11, 1.61, 1.15], [6.63, 10.4, 5.58], [1.67, 9.84, 6.21], [1.05, 7.36, 5.31], [1.7, 5.66, 7.05], [3.88, 10.51, 4.8], [5.09, 1.55, 6.09], [3.41, 2.58, 4.64], [10.04, 1.9, 4.29], [8.05, 8.32, 1.88], [8.82, 3.75, 10.29], [5.41, 5.13, 1.06], [6.87, 1.01, 7.92], [6.08, 8.62, 0.56], [4.38, 10.02, 7.32], [1.99, 10.01, 0.88], [7.75, 5.84, 0.85], [7.53, 5.37, 5.39], [8.29, 4.05, 7.69], [5.81, 1.53, 3.68], [4.43, 1.94, 8.51], [3.11, 0.9, 2.74], [1.4, 6.43, 9.35], [10.39, 7.51, 7.6], [9.42, 1.68, 8.87], [0.17, 0.24, 10.43], [3.61, 8.31, 9.85], [3.67, 7.48, 3.5]], "P": [[6.0, 9.24, 9.03], [9.64, 2.85, 6.41], [9.36, 10.04, 1.33], [8.09, 2.29, 3.08], [9.55, 6.72, 5.09], [10.0, 6.53, 1.53], [2.47, 3.71, 0.85], [7.52, 1.64, 10.13], [4.56, 4.54, 9.0], [1.24, 8.73, 9.81], [4.9, 1.17, 1.41], [7.5, 5.51, 9.25], [6.25, 3.13, 7.06], [1.21, 1.75, 8.87], [10.63, 10.32, 4.54], [4.23, 7.22, 1.17], [4.68, 5.28, 3.46], [5.21, 8.63, 5.1]], "W": [[6.9, 4.38, 3.17], [1.72, 7.48, 1.42], [1.91, 9.26, 3.46], [7.5, 8.01, 4.68], [1.34, 3.22, 2.97], [10.26, 9.9, 8.22], [8.41, 10.51, 3.59]]}}, "density": {"method": "The volume that VASP's r²SCAN gave after the learned potential's quench.", "known_error": "Against 31 measured amorphous metals it was 3% high on average, and its root-mean-square error in a change was 9%.", "g_per_cm3": 8.27}}